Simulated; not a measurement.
{"formula": "AsPSe4", "space_group": "C2/c", "property": "relaxed structure and formation energy", "method": {"name": "r²SCAN+rVV10", "program": "dft", "known_error": "On crystals of molecules or chains in our tests, it missed measured formation enthalpies by 0.07 eV per atom and volumes by 3% on average. Its competing phases and elements may have used any of our builds. Put on one zero, their energies agreed within 0.13 meV per atom in nine of ten, but about one magnetic run in fifty ended in another state."}, "notes": ["The hull is built from a list of measured and predicted phases of these elements, in the same method. Most of those were relaxed by a learned potential and then loosely by DFT, which in a few left the potential's cell as it was.", "A label such as Se1 counts that element's sites, in the structure's order.", "Through its 4 Se, As shares edges with 2 P. Through its 4 Se, P shares edges with 2 As.", "Our list of phases has no other structure of this formula, so none was compared."], "caution": "Some of these results are doubtful; see the notes after them.", "values": {"formation_energy_eV_per_atom": 0.025, "energy_above_hull_meV_per_atom": 112, "cohesive_energy_eV_per_atom": 2.88, "band_gap_eV": 1.01, "gap_is_direct": false, "least_direct_gap_eV": 1.3, "density_g_per_cm3": 3.96, "volume_Å3_per_atom": 29.48, "magnetic_order": "none", "dimensions_of_bonding": 1, "is_polar": false, "nearest_neighbours_Å": {"P–Se": 2.19, "As–Se": 2.47}, "neighbours": {"As": "4 Se (2 at 2.47 and 2 at 2.77 Å, the nearest two 95° apart)", "P": "4 Se (2 at 2.19 and 2 at 2.24 Å)", "Se1": "1 P at 2.19 Å and 1 As at 2.77 Å (P–Se–As 80°)", "Se2": "1 P at 2.24 Å and 1 As at 2.47 Å (P–Se–As 87°)"}, "lowest_mixture_of_other_formulas": [{"formula": "As2Se3", "space_group": "P2_1/c", "share_of_atoms": 0.417, "formation_energy_eV_per_atom": -0.137, "structure_is_from": "the Materials Project"}, {"formula": "P2Se7", "space_group": "P-1", "share_of_atoms": 0.375, "formation_energy_eV_per_atom": -0.041, "structure_is_by_analogy": true}, {"formula": "P2Se3", "space_group": "P2_1/c", "share_of_atoms": 0.208, "formation_energy_eV_per_atom": -0.069, "structure_is_by_analogy": true}], "energy_above_that_mixture_meV_per_atom": 112}, "structure": {"cell": {"a": 6.422, "b": 12.097, "c": 9.537, "beta": 107.27}, "sites": [["As", "4e", 0, 0.1365, 0.25], ["P", "4e", 0, 0.6035, 0.25], ["Se", "8f", 0.0854, 0.3051, 0.5772], ["Se", "8f", 0.2047, -0.001, 0.1528]], "relaxed_in": "r²SCAN+rVV10", "before_relaxation": {"source": "a calculated one from the Alexandria database", "space_group": "C2/c", "cell": {"a": 6.441, "b": 13.785, "c": 10.275, "beta": 105.39}, "sites": [["As", "4e", 0, 0.1278, 0.25], ["P", "4e", 0, 0.6066, 0.25], ["Se", "8f", 0.1092, 0.3098, 0.5977], ["Se", "8f", 0.2143, 0.0129, 0.1482]]}}, "notes_on_the_results": {"notes": ["DFT reaches this structure both by itself and after a learned potential has taken the relaxation's first steps. No distortion of lower symmetry was looked for, except any that an order of spins or orbitals brings, so the crystal may be unstable against one.", "The strongest bonds, judged by their lengths, form chains, and the shortest contact between those is Se–Se at 3.20 Å.", "The formation energy is relative to grey As, black P (measured enthalpies usually start from red P or else from white P, which lies higher) and trigonal Se.", "No moments survive from a start with parallel spins.", "The band gap is indirect, from a point near k = (0.17, 0, −0.18) to a point near k = (0.33, 1, 0.08). The least direct gap lies at a point near k = (0.31, 0, −0.4). Here k is in the reciprocal axes of the conventional cell.", "At its size, the gap in r²SCAN+rVV10 is typically 20 to 40% too narrow, by our tests, and can be under half the real one."]}, "run_times": {"relaxation_and_ground_state": ["The learned potential PET-MAD, first guess at the structure, which DFT may not use (12 atoms): 11 s on 4 vCPUs (Intel Xeon).", "r²SCAN+rVV10 single point, 2 runs (12 atoms, 24 k-points, spin-polarised): 21 to 22 s each on 4 vCPUs (AMD EPYC).", "r²SCAN+rVV10 relaxation, 2 runs (12 atoms): 11 s (120 k-points, 2 steps) and 18 s (24 k-points, 12 steps) on 16 vCPUs (AMD EPYC).", "r²SCAN+rVV10 relaxation, 2 runs (12 atoms): 18 s (18 k-points, 2 steps) and 24 s (12 k-points, 9 steps) on 4 vCPUs.", "r²SCAN+rVV10 single point with band energies, 3 runs (12 atoms, 24 k-points): from 10 s (bands at 55 k-points) to 12 s (bands at 71 k-points) on 16 vCPUs (AMD EPYC), summing to 33 s.", "r²SCAN+rVV10 single point with band energies (12 atoms, 24 k-points, bands at 15 k-points): 15 s on 4 vCPUs (AMD EPYC).", "Together these used 24 vCPU-minutes."]}}